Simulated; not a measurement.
{"material": "amorphous Zr₀.₉La₀.₁O₁.₄₂N₀.₃₅ on monolayer WS₂", "family": "amorphous insulators on monolayer channels", "design": {"channel": "WS2", "host": "Zr", "guest": "La", "share": 0.1, "nitrogen": 0.2}, "what": "one periodic stack of amorphous Zr₀.₉La₀.₁O₁.₄₂N₀.₃₅ and monolayer WS₂, with two interfaces", "formula": "La4W12Zr36H8N14O61S24", "method": "A stack is periodic, with one perfect trigonal prismatic sheet of 12 formula units between the two faces of a film of the insulator. The film was melted and quenched alone by the learned potential PET-MAD, with every mass set to 25 u, and four hydrogens on each face, which extra anions balance (two H₂O in an oxide). Restraints kept it within 21 Å, the anions apart, and each hydrogen on an anion near its face. That potential, with D3's dispersion, laid the sheet on the film and set the stack's height. Then r²SCAN+rVV10 relaxed its atoms for up to about eight steps at Γ, and r²SCAN at one other k-point lined up the sheet and the film's middle by the potentials at their atoms. The insulator's edges are medians over 6 cells of the glass alone, which PET-MAD quenched and r²SCAN relaxed. They are from PBE0 with 1/ε∞ of exact exchange, in one snapshot of PET-MAD's zero-point and 300 K vibrations. The sheet is cut from the 2H crystal, as r²SCAN+rVV10 relaxes that. Its edges are the free sheet's in HSE06, each moved as spin–orbit coupling moves r²SCAN's. The code is our DFT code, but for the crystal, the spin–orbit shifts and the glass's ε∞, which are VASP's.", "check_against_measurements": {"summary": "This method failed its check, against 20 barriers for holes by photoemission on MoS₂ and WS₂ of one or more layers. A change of insulator was 1.31 eV off (root mean square), where 0.5 was allowed and predicting no change gives 1.28. The values were 1.0 eV off, and the worst, one each of TiO₂ and ZnO, 2.5 eV. Three changes of channel on silica were 0.95 eV off, against 0.57. Six conduction edges by internal photoemission were from 0.4 eV too low to 1.4 eV too high. These figures are from before hydrogen was tethered to the anions in the melt. The channel's gap, which the barrier for electrons subtracts, is unchecked, as are the density, the permittivity and the bonds.", "properties": {}}, "caveats": ["The barriers rest on the dipoles of the film's faces, which the potential and the assumed amount of hydrogen set, and the standard errors leave that out. The potential feels no long-range field, and nothing keeps a film unpolarised. So a stack's barriers are for the film's middle, between faces whose own can differ by 2 eV. An insulator that is grown on a sheet may meet it quite differently, and its screening of the sheet's gap isn't included.", "A stack has a gap if r²SCAN gives it over 0.3 eV at its one k-point. The others are averaged in, and the mean is unsound if they are the majority.", "By our own rule, a cell is partly crystallised if its cations' strongest Bragg peak is over half a perfect crystal's. Glassy ones have 0.15 to 0.4 of it, and some lie between.", "The hybrid's gaps of these glasses can miss those of real films by about 2 eV either way. Silica's is 9.9 eV against a measured 8.9 (Afanas'ev and Stesmans, 2000).", "The quick quench leaves defects in some films, such as molecules of water, or silicon with under four anions."], "against_photoemission": "This very pair wasn't compared. In the check's ZrO₂ on monolayer WS₂, the barrier for holes is 0.57 eV below one group's measured value. Nitrogen moves the valence edge, and this design may miss by another amount.", "this_stack": {"electron_barrier_ev": 1.442, "hole_barrier_ev": 0.603, "r2scan_gap_at_one_k_point_ev": 2.126}, "mean_of_all_stacks": {"electron_barrier_ev": 1.649, "hole_barrier_ev": 0.398, "percent_with_a_gap": 100.0}, "partly_crystallised": false, "strongest_bragg_peak_of_the_cations": 0.354, "closest_pair_across_without_hydrogen": {"atoms": "S–O", "angstrom": 2.96}, "hydrogens_on_no_anion": 0, "quench_ps": 14.4, "structure_from_learned_potential": {"lattice_angstrom": [[10.97, 0.0, 0.0], [-5.485, 9.5, 0.0], [0.0, 0.0, 24.493]], "sites_fractional": [["W", 0.145, 0.6539, 0.0609], ["S", 0.8119, 0.3203, 0.9974], ["S", 0.8117, 0.3201, 0.1248], ["W", 0.3114, 0.9864, 0.0606], ["S", 0.9786, 0.6536, 0.9971], ["S", 0.9791, 0.6546, 0.1248], ["W", 0.1457, 0.1537, 0.061], ["S", 0.8122, 0.821, 0.997], ["S", 0.8131, 0.8223, 0.1243], ["W", 0.3116, 0.4872, 0.0608], ["S", 0.9792, 0.1542, 0.9972], ["S", 0.9795, 0.1539, 0.1245], ["W", 0.477, 0.819, 0.0601], ["S", 0.1445, 0.4867, 0.9972], ["S", 0.1447, 0.4867, 0.1244], ["W", 0.4795, 0.3214, 0.061], ["S", 0.1453, 0.9875, 0.9968], ["S", 0.1457, 0.9877, 0.1244], ["W", 0.6452, 0.654, 0.0607], ["S", 0.3129, 0.3208, 0.9982], ["S", 0.3121, 0.3208, 0.1248], ["W", 0.8123, 0.9871, 0.0607], ["S", 0.4784, 0.6528, 0.9966], ["S", 0.4769, 0.6538, 0.1239], ["W", 0.6457, 0.1535, 0.061], ["S", 0.3108, 0.8197, 0.9966], ["S", 0.3116, 0.8204, 0.1246], ["W", 0.812, 0.4875, 0.0611], ["S", 0.4793, 0.1541, 0.9972], ["S", 0.4786, 0.1538, 0.1236], ["W", 0.979, 0.8205, 0.0608], ["S", 0.6456, 0.4872, 0.9971], ["S", 0.6456, 0.4879, 0.1247], ["W", 0.9783, 0.32, 0.0611], ["S", 0.6457, 0.9873, 0.9969], ["S", 0.643, 0.9838, 0.1239], ["O", 0.784, 0.6846, 0.8072], ["Zr", 0.9604, 0.189, 0.7456], ["Zr", 0.1998, 0.677, 0.4673], ["O", 0.3901, 0.2805, 0.388], ["Zr", 0.3471, 0.7226, 0.6513], ["Zr", 0.6255, 0.8828, 0.7594], ["O", 0.3883, 0.9222, 0.6151], ["Zr", 0.2844, 0.17, 0.8066], ["O", 0.7966, 0.103, 0.2242], ["O", 0.0407, 0.5951, 0.5386], ["Zr", 0.4689, 0.8589, 0.3615], ["N", 0.2099, 0.8784, 0.4695], ["O", 0.0799, 0.9307, 0.6713], ["O", 0.8281, 0.9458, 0.4656], ["O", 0.462, 0.8718, 0.2662], ["La", 0.6595, 0.2398, 0.3135], ["O", 0.2546, 0.78, 0.3361], ["Zr", 0.5831, 0.1886, 0.7483], ["O", 0.2581, 0.2527, 0.877], ["Zr", 0.3272, 0.0804, 0.4102], ["Zr", 0.9317, 0.8797, 0.7451], ["O", 0.7119, 0.4139, 0.4985], ["Zr", 0.6784, 0.2251, 0.4778], ["Zr", 0.2842, 0.221, 0.5236], ["O", 0.6625, 0.4562, 0.3159], ["La", 0.7909, 0.5553, 0.4052], ["N", 0.8944, 0.2612, 0.4899], ["N", 0.3757, 0.7036, 0.4214], ["O", 0.6089, 0.79, 0.3329], ["O", 0.8929, 0.1888, 0.598], ["Zr", 0.3632, 0.5396, 0.5429], ["O", 0.0526, 0.3808, 0.7789], ["O", 0.186, 0.3872, 0.3996], ["O", 0.2812, 0.069, 0.5772], ["O", 0.5574, 0.8558, 0.68], ["O", 0.2099, 0.5168, 0.6064], ["O", 0.3387, 0.0665, 0.7453], ["O", 0.2491, 0.8031, 0.7007], ["Zr", 0.6074, 0.5054, 0.7682], ["N", 0.4569, 0.0457, 0.3602], ["Zr", 0.3033, 0.0228, 0.6624], ["N", 0.2606, 0.9972, 0.8473], ["O", 0.72, 0.7453, 0.7194], ["O", 0.3811, 0.386, 0.5844], ["O", 0.1626, 0.1095, 0.4574], ["Zr", 0.0124, 0.899, 0.4726], ["O", 0.0842, 0.2663, 0.6791], ["O", 0.8334, 0.4038, 0.6015], ["O", 0.4591, 0.1494, 0.2502], ["O", 0.716, 0.0552, 0.3246], ["N", 0.512, 0.4646, 0.6949], ["O", 0.5036, 0.9742, 0.7797], ["O", 0.7141, 0.9033, 0.5706], ["Zr", 0.5795, 0.8548, 0.4952], ["Zr", 0.0023, 0.8713, 0.3104], ["Zr", 0.0595, 0.0872, 0.6336], ["O", 0.363, 0.4013, 0.4822], ["O", 0.5363, 0.6553, 0.4969], ["Zr", 0.8435, 0.5657, 0.5509], ["O", 0.3773, 0.474, 0.3291], ["O", 0.5171, 0.2965, 0.7989], ["O", 0.9706, 0.1555, 0.3733], ["O", 0.3689, 0.7656, 0.529], ["O", 0.1765, 0.5908, 0.2504], ["Zr", 0.6854, 0.753, 0.6362], ["O", 0.9948, 0.9664, 0.5511], ["Zr", 0.0814, 0.5935, 0.3191], ["Zr", 0.9359, 0.1786, 0.2838], ["O", 0.1385, 0.2468, 0.2748], ["Zr", 0.8963, 0.0827, 0.5304], ["O", 0.4408, 0.1604, 0.4858], ["Zr", 0.2157, 0.2541, 0.3489], ["Zr", 0.3162, 0.4059, 0.6615], ["O", 0.1137, 0.2318, 0.5563], ["O", 0.6115, 0.6028, 0.3934], ["Zr", 0.7961, 0.9503, 0.379], ["Zr", 0.2908, 0.5534, 0.7873], ["O", 0.6281, 0.9558, 0.4218], ["Zr", 0.0184, 0.4, 0.5631], ["O", 0.1981, 0.6684, 0.8063], ["Zr", 0.6529, 0.4156, 0.6556], ["O", 0.9507, 0.3658, 0.3204], ["O", 0.8856, 0.6938, 0.485], ["N", 0.5391, 0.1904, 0.6682], ["O", 0.8771, 0.9853, 0.6764], ["O", 0.0485, 0.788, 0.767], ["Zr", 0.409, 0.5306, 0.4168], ["La", 0.0091, 0.5703, 0.7399], ["O", 0.3741, 0.4201, 0.804], ["N", 0.8771, 0.9551, 0.2928], ["La", 0.6655, 0.0785, 0.6283], ["O", 0.1774, 0.4878, 0.4999], ["Zr", 0.9822, 0.3366, 0.4122], ["Zr", 0.6816, 0.9, 0.2551], ["N", 0.1922, 0.0333, 0.3402], ["N", 0.2899, 0.5649, 0.7089], ["O", 0.495, 0.7087, 0.7977], ["O", 0.089, 0.097, 0.7683], ["O", 0.4775, 0.6495, 0.6142], ["O", 0.0459, 0.5515, 0.4074], ["N", 0.7407, 0.4388, 0.7306], ["Zr", 0.5765, 0.5768, 0.3081], ["Zr", 0.3088, 0.9683, 0.2888], ["O", 0.9432, 0.6575, 0.323], ["Zr", 0.276, 0.8755, 0.7871], ["N", 0.6311, 0.6951, 0.2358], ["N", 0.5905, 0.0458, 0.5269], ["O", 0.2634, 0.1958, 0.6634], ["O", 0.7609, 0.3044, 0.4028], ["O", 0.128, 0.8651, 0.2513], ["O", 0.7557, 0.1535, 0.7297], ["N", 0.7487, 0.6172, 0.6113], ["O", 0.9204, 0.8477, 0.3917], ["Zr", 0.3715, 0.9703, 0.5335], ["O", 0.8273, 0.98, 0.7849], ["H", 0.3905, 0.7782, 0.2538], ["H", 0.4631, 0.1681, 0.2112], ["H", 0.1784, 0.526, 0.2245], ["H", 0.646, 0.6568, 0.2002], ["H", 0.2581, 0.2331, 0.9152], ["H", 0.2331, 0.9779, 0.8873], ["H", 0.8288, 0.6836, 0.8408], ["H", 0.3589, 0.3933, 0.8438]]}, "structure_after_r2scan": {"lattice_angstrom": [[10.97, 0.0, 0.0], [-5.485, 9.5, 0.0], [0.0, 0.0, 24.493]], "sites_fractional": [["W", 0.1399, 0.6592, 0.0563], ["S", 0.8071, 0.326, 0.9922], ["S", 0.807, 0.3255, 0.1205], ["W", 0.3065, 0.9923, 0.056], ["S", 0.9734, 0.6593, 0.9922], ["S", 0.9739, 0.6596, 0.1207], ["W", 0.1407, 0.1597, 0.0562], ["S", 0.8071, 0.826, 0.9921], ["S", 0.808, 0.8274, 0.1202], ["W", 0.3068, 0.4932, 0.0564], ["S", 0.974, 0.1596, 0.9919], ["S", 0.9744, 0.1593, 0.1202], ["W", 0.4728, 0.8255, 0.0553], ["S", 0.1401, 0.4926, 0.9921], ["S", 0.1398, 0.4924, 0.1203], ["W", 0.4743, 0.3269, 0.0565], ["S", 0.14, 0.9925, 0.9921], ["S", 0.1406, 0.9931, 0.1203], ["W", 0.6403, 0.6599, 0.0563], ["S", 0.3087, 0.328, 0.9933], ["S", 0.307, 0.3264, 0.1208], ["W", 0.8073, 0.993, 0.056], ["S", 0.4735, 0.6586, 0.9917], ["S", 0.4726, 0.6599, 0.1199], ["W", 0.6407, 0.159, 0.0561], ["S", 0.3058, 0.8255, 0.9916], ["S", 0.307, 0.8259, 0.1202], ["W", 0.8075, 0.4928, 0.0564], ["S", 0.4739, 0.16, 0.9921], ["S", 0.4736, 0.159, 0.1194], ["W", 0.9739, 0.8261, 0.0563], ["S", 0.6407, 0.4931, 0.9923], ["S", 0.641, 0.4931, 0.1205], ["W", 0.9737, 0.3256, 0.0562], ["S", 0.6406, 0.9929, 0.9917], ["S", 0.6384, 0.9901, 0.1196], ["O", 0.7934, 0.6897, 0.8085], ["Zr", 0.966, 0.185, 0.7464], ["Zr", 0.1991, 0.6784, 0.4674], ["O", 0.385, 0.2776, 0.39], ["Zr", 0.3575, 0.7228, 0.654], ["Zr", 0.628, 0.8656, 0.7627], ["O", 0.3954, 0.9196, 0.6159], ["Zr", 0.29, 0.1663, 0.8062], ["O", 0.7931, 0.0926, 0.2241], ["O", 0.0461, 0.6018, 0.5433], ["Zr", 0.4616, 0.8551, 0.3602], ["N", 0.2117, 0.882, 0.4691], ["O", 0.0888, 0.9257, 0.6736], ["O", 0.8294, 0.953, 0.4684], ["O", 0.4593, 0.8739, 0.2646], ["La", 0.6576, 0.2396, 0.3154], ["O", 0.2483, 0.7846, 0.3313], ["Zr", 0.5921, 0.1899, 0.751], ["O", 0.235, 0.2242, 0.8776], ["Zr", 0.3267, 0.0782, 0.4111], ["Zr", 0.9395, 0.8748, 0.7464], ["O", 0.7084, 0.422, 0.5024], ["Zr", 0.6853, 0.2369, 0.4836], ["Zr", 0.2983, 0.227, 0.5243], ["O", 0.6612, 0.4557, 0.3166], ["La", 0.7883, 0.5578, 0.4071], ["N", 0.9011, 0.2712, 0.4921], ["N", 0.3486, 0.6874, 0.4125], ["O", 0.5991, 0.7833, 0.3321], ["O", 0.9031, 0.1983, 0.5982], ["Zr", 0.3707, 0.5451, 0.5437], ["O", 0.0626, 0.3766, 0.7807], ["O", 0.1788, 0.3822, 0.401], ["O", 0.2836, 0.0674, 0.5797], ["O", 0.5686, 0.8568, 0.6826], ["O", 0.2201, 0.5209, 0.6083], ["O", 0.3499, 0.0641, 0.7477], ["O", 0.2598, 0.8045, 0.703], ["Zr", 0.6055, 0.509, 0.7723], ["N", 0.4529, 0.044, 0.3596], ["Zr", 0.3131, 0.0208, 0.6642], ["N", 0.2697, 0.9945, 0.848], ["O", 0.726, 0.7446, 0.7209], ["O", 0.3926, 0.3924, 0.586], ["O", 0.1631, 0.1117, 0.4613], ["Zr", 0.015, 0.9001, 0.4741], ["O", 0.0902, 0.2598, 0.6801], ["O", 0.834, 0.4055, 0.603], ["O", 0.4598, 0.1536, 0.2499], ["O", 0.7113, 0.0509, 0.3263], ["N", 0.5086, 0.459, 0.6994], ["O", 0.5128, 0.9651, 0.7817], ["O", 0.7288, 0.917, 0.5719], ["Zr", 0.5999, 0.8688, 0.5013], ["Zr", 0.9987, 0.8688, 0.3114], ["Zr", 0.0699, 0.0792, 0.6334], ["O", 0.3653, 0.4052, 0.4835], ["O", 0.5284, 0.6633, 0.4909], ["Zr", 0.8468, 0.5709, 0.5542], ["O", 0.3709, 0.4653, 0.3286], ["O", 0.5231, 0.2973, 0.8011], ["O", 0.9629, 0.1488, 0.3751], ["O", 0.3747, 0.7761, 0.5237], ["O", 0.1653, 0.5742, 0.2521], ["Zr", 0.7006, 0.7682, 0.6378], ["O", 0.9964, 0.9632, 0.5536], ["Zr", 0.0807, 0.5913, 0.3224], ["Zr", 0.9284, 0.1706, 0.2859], ["O", 0.1311, 0.2448, 0.2767], ["Zr", 0.9146, 0.0966, 0.5319], ["O", 0.4423, 0.1631, 0.4874], ["Zr", 0.2101, 0.2492, 0.3508], ["Zr", 0.3161, 0.3988, 0.6624], ["O", 0.1253, 0.2312, 0.5594], ["O", 0.6062, 0.6007, 0.3924], ["Zr", 0.7886, 0.9427, 0.3811], ["Zr", 0.2917, 0.5422, 0.7889], ["O", 0.6158, 0.9363, 0.423], ["Zr", 0.0262, 0.4102, 0.5646], ["O", 0.2125, 0.6666, 0.8094], ["Zr", 0.654, 0.4184, 0.659], ["O", 0.94, 0.358, 0.3224], ["O", 0.8927, 0.6947, 0.4868], ["N", 0.5456, 0.1905, 0.6714], ["O", 0.8829, 0.9782, 0.674], ["O", 0.0537, 0.7799, 0.7693], ["Zr", 0.4008, 0.5303, 0.4163], ["La", 0.0104, 0.5637, 0.7425], ["O", 0.3661, 0.4044, 0.8109], ["N", 0.8698, 0.9481, 0.2957], ["La", 0.6773, 0.0854, 0.6308], ["O", 0.1848, 0.495, 0.5025], ["Zr", 0.9754, 0.3319, 0.4115], ["Zr", 0.6754, 0.8936, 0.2561], ["N", 0.188, 0.0325, 0.3426], ["N", 0.2971, 0.5625, 0.7105], ["O", 0.509, 0.6817, 0.7982], ["O", 0.0927, 0.088, 0.7677], ["O", 0.4932, 0.6685, 0.6101], ["O", 0.0373, 0.5468, 0.4089], ["N", 0.7442, 0.4444, 0.7328], ["Zr", 0.5704, 0.5706, 0.3083], ["Zr", 0.3052, 0.973, 0.288], ["O", 0.9433, 0.6561, 0.3239], ["Zr", 0.2864, 0.871, 0.7886], ["N", 0.6264, 0.6916, 0.2347], ["N", 0.5953, 0.0534, 0.5299], ["O", 0.2716, 0.1922, 0.6662], ["O", 0.7518, 0.3015, 0.4066], ["O", 0.1246, 0.8773, 0.2495], ["O", 0.7709, 0.1684, 0.7304], ["N", 0.7527, 0.6223, 0.615], ["O", 0.9151, 0.8437, 0.3941], ["Zr", 0.3761, 0.9709, 0.5349], ["O", 0.831, 0.9775, 0.7841], ["H", 0.3859, 0.7818, 0.2518], ["H", 0.4622, 0.1791, 0.212], ["H", 0.1787, 0.4979, 0.2404], ["H", 0.6516, 0.6504, 0.2022], ["H", 0.2183, 0.1811, 0.9128], ["H", 0.2306, 0.9698, 0.8865], ["H", 0.8461, 0.6827, 0.8386], ["H", 0.3445, 0.3771, 0.8502]]}, "definitions": "The barrier for holes is the channel's valence edge less the insulator's, and that for electrons is the insulator's conduction edge less the channel's. By our own rule, the glass's valence edge passes over one filled level for every 20 anions, which in oxides usually puts it 0.2 to 0.7 eV under the highest, and with nitrogen can put it further. Its conduction edge passes over up to as many empty levels that are spread over fewer than ten atoms.", "run_times": ["r²SCAN and HSE06 on the channel in our DFT code, 2 runs (3 to 12 atoms): 22 to 28 s each on 16 vCPUs (AMD EPYC, Intel Xeon).", "melt, quench and vibrations of the glass with PET-MAD, 6 runs (108 atoms): 1,938 to 2,370 s each on 4 vCPUs (AMD EPYC).", "r²SCAN relaxation of the glass in our DFT code, 6 runs (108 atoms): 148 to 864 s each on 16 vCPUs (AMD EPYC, Intel Xeon).", "levels of the glass in our DFT code, once with HSE06 and twice with dielectric-dependent PBE0, 6 runs (108 atoms): 274 to 532 s each on 16 vCPUs (AMD EPYC, Intel Xeon).", "melt and quench of the film with PET-MAD, 16 runs (123 atoms): 1,666 to 1,966 s each on 4 vCPUs (AMD EPYC).", "relaxation of the sheet on the film with PET-MAD and D3, 16 runs (159 atoms): 408 to 501 s each on 4 vCPUs (AMD EPYC).", "r²SCAN+rVV10 relaxation of the stack in our DFT code, 16 runs (159 atoms): 70 to 209 s each on 16 vCPUs (AMD EPYC, Intel Xeon)."]}